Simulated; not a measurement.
{"formula": "Mn3Ge", "space_group": "Pm-3m", "property": "electric field gradients and quadrupole couplings", "method": {"name": "r²SCAN", "program": "dft", "known_error": "In our tests on 74 crystals, none a known magnet or with a U, 83 quadrupole couplings lay typically 10% from the measured ones, but small ones can be far off, and in four salts with nearly degenerate d orbitals Fe's Mössbauer splittings were mostly 1.6 to 3 times too large."}, "notes": ["The gradients are for atoms at rest. Vzz is the tensor's principal value of largest size. A coupling is the size of eQVzz/h, for the isotope's tabulated quadrupole moment Q (Stone, IAEA, INDC(NDS)-0833, 2021).", "The remaining notes are on the crystal's structure and ground state.", "A non-collinear magnetic order, of which none was calculated, may be lower.", "r²SCAN can give a metal moments that are too large, or that the real one lacks, and can choose the wrong order.", "r²SCAN's large moments on Mn made several metals' volumes over 5% too large in our tests."], "caution": "Some of these results are doubtful; see the notes after them.", "structure": {"cell": {"a": 3.809}, "sites": [["Mn", "3c", 0, 0.5, 0.5], ["Ge", "1a", 0, 0, 0]], "relaxed_in": "r²SCAN", "starting_structure": "a calculated one from the Materials Project"}, "values": {"sites": {"Mn": {"Vzz_1e21_V_per_m2": -5.78, "asymmetry": 0.1, "Vzz_axis": "along ⟨100⟩", "isotope": "55Mn", "quadrupole_coupling_size_MHz": 46.1, "highest_NQR_line_MHz": 13.8}, "Ge": {"Vzz_1e21_V_per_m2": 0.66, "asymmetry": 0.0, "isotope": "73Ge", "quadrupole_coupling_size_MHz": 3.13, "highest_NQR_line_MHz": 0.522}}}, "ground_state": {"method": "r²SCAN", "program": "dft", "energy_above_hull_meV_per_atom": 16, "magnetic_order": "antiferromagnetic"}, "notes_on_the_results": {"notes": ["By Löwdin's projections, Mn's d orbitals hold 5.76 electrons, and dxy + dx²−y² − (dxz + dyz)/2 − dz² is −0.18, with z along the axis of Vzz. These counts move charge from anions to cations, so they compare only between sites with like neighbours, and to about 0.03 electron. A positive imbalance makes Vzz more positive, but uneven p orbitals, which aren't counted, often outweigh it.", "At Ge, a coarser mesh of k-points may change the gradient by up to a quarter, or by 0.04 × 10²¹ V/m² where it is small.", "The gradients are those of the magnetic state, whose order, uneven filling of the orbitals or slight distortion can give a site a gradient or an asymmetry that the structure's symmetry forbids. Where it makes a site's atoms differ, the largest is given. Vzz runs from −5.78 to −5.29 at Mn. An NQR line leaves out the hyperfine field of that order, which would split it.", "The remaining notes are on the crystal's structure and ground state.", "In its magnetic order, a distortion strains the crystal by up to 1.4% and shifts atoms by up to 0.07 Å, which is averaged out in the structure that is given."]}, "run_times": {"this_property": ["r²SCAN single point with electric field gradients, 2 runs (8 atoms, spin-polarised): 34 s (1,690 k-points) and 45 s (3,584 k-points) on 16 vCPUs (AMD EPYC).", "r²SCAN single point (8 atoms, 2,000 k-points, spin-polarised): 37 s on 16 vCPUs (AMD EPYC).", "Together these used 31 vCPU-minutes."]}}